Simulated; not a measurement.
{"formula": "SbKr3F11", "space_group": "P-1", "property": "orbital make-up of the electronic states", "method": {"name": "r²SCAN+rVV10, with Löwdin's projections of the states", "program": "our DFT code", "known_error": "In our tests on 61 crystals, our DFT code and VASP agreed within 0.05 eV on a centre and 1 point on a share nine times in ten, but another choice of orbitals often changes a share by 10 to 60% of itself, and typically moves a centre by 0.1 eV, or by 0.3 for an early metal's d and 0.7 for a metal's p."}, "notes": ["Our DFT code projects the states on free atoms' orbitals, made orthogonal by Löwdin's method, and our own script averages over energy, so counts and shares are approximate.", "A shell's centre is the mean energy of the middle 80% of its filled states, over all its element's atoms, and its marks are the means around their 10% and 90% points. Its count includes its share of the bonds, so a formally empty shell has one too.", "What a shell has below the lowest energy that is counted, as in the 2s bands of N, O and F, is left out, so its count can be short.", "Energies are from the valence-band top, and states are counted down to −12 eV, or −17 for Sb 5s. A shell may have gaps between its marks, so its centre is a mean and needn't be a level. Weight in a distant band can pull a mark far out, and the centre too.", "The shares of the highest filled and the lowest empty state are means over any states that are degenerate with them. Those within 0.3 eV can differ, since a flatter band nearby can outweigh that state.", "The rest of the states lies in shells that aren't named, such as most elements' outer s, or in no orbital, as between the atoms.", "These states are calculated without spin–orbit coupling, which would split Sb 5p.", "The remaining notes are on the crystal's structure and ground state.", "In a crystal of molecules, the gap in r²SCAN+rVV10 was typically 35 to 45% narrower than by G₀W₀ in our tests."], "structure": {"cell": {"a": 7.833, "b": 8.415, "c": 8.841, "alpha": 68.96, "beta": 64.07, "gamma": 83.02}, "sites": [["Sb", "2i", 0.2115, 0.3235, 0.2155], ["Kr", "2i", 0.1912, 0.3264, 0.7261], ["Kr", "2i", 0.2728, 0.8375, 0.2227], ["Kr", "2i", 0.3048, 0.8533, 0.712], ["F", "2i", 0.0142, 0.1969, 0.6888], ["F", "2i", 0.0474, 0.681, 0.6212], ["F", "2i", 0.1355, 0.2008, 0.1104], ["F", "2i", 0.1709, 0.532, 0.0604], ["F", "2i", 0.1728, 0.9224, 0.9152], ["F", "2i", 0.2452, 0.1141, 0.376], ["F", "2i", 0.2802, 0.444, 0.3265], ["F", "2i", 0.3633, 0.4399, 0.7397], ["F", "2i", 0.4408, 0.791, 0.5047], ["F", "2i", 0.4667, 0.3199, 0.0532], ["F", "2i", 0.4787, 0.1091, 0.8508]], "relaxed_in": "r²SCAN+rVV10", "starting_structure": "a measured one from the Crystallography Open Database"}, "values": {"filled_shells": {"Sb 5s": {"electrons_per_atom": 0.6, "centre_eV": -6.92, "lower_mark_eV": -7.0, "upper_mark_eV": -6.9}, "Sb 5p": {"electrons_per_atom": 0.8, "centre_eV": -3.77, "lower_mark_eV": -4.1, "upper_mark_eV": -2.6}, "Kr 4p": {"electrons_per_atom": 4.8, "centre_eV": -3.52, "lower_mark_eV": -6.3, "upper_mark_eV": -0.7}, "F 2p": {"electrons_per_atom": 5.5, "centre_eV": -1.96, "lower_mark_eV": -4.9, "upper_mark_eV": -0.6}}, "shares_within_0.3_eV_of_the_valence_band_top_percent": {"F 2p": 72, "Kr 4p": 28}, "shares_within_0.3_eV_of_the_conduction_band_bottom_percent": {"Kr 4p": 52, "F 2p": 43, "the rest": 5}, "shares_of_the_highest_filled_state_percent": {"F 2p": 72, "Kr 4p": 28}, "shares_of_the_lowest_empty_state_percent": {"Kr 4p": 52, "F 2p": 42, "the rest": 6}}, "ground_state": {"method": "r²SCAN+rVV10", "program": "our DFT code", "energy_above_hull_meV_per_atom": 0, "magnetic_order": "none"}, "notes_on_the_results": {"notes": ["The remaining notes are on the crystal's structure and ground state.", "Its volume ends 5% smaller than in the measured structure from which it began. The calculation leaves out thermal and zero-point expansion."]}, "run_times": {"this_property": ["Our DFT code, r²SCAN+rVV10 single point with density of states (30 atoms, 4×4×4 k-mesh, 448-point k-mesh for the density of states): 96 s on 16 vCPUs (AMD EPYC)."]}}